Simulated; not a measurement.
{"formula": "Bi4FeS7", "space_group": "C2/m", "property": "electronic permittivity and Born charges", "method": {"name": "HSE06 perturbation theory, with the ions held, on the structure from r²SCAN, in its magnetic order", "program": "dft", "known_error": "In our tests of HSE06 on 15 magnetic insulators, beside four in which it gave no value or didn't finish, the electronic permittivity was typically 6% from the measured one, and no crystal's mean error was much over 10%, except in two compounds of Eu, whose values were 20 and 51% too high."}, "notes": ["The structure's stability wasn't tested in HSE06.", "The remaining notes are on the crystal's structure and ground state.", "r²SCAN's large moments can open a gap in a chalcogenide or pnictide of Fe, Co or Ni that is really a metal, as FeSe is, though a real gap may also be over twice as wide.", "r²SCAN can choose the wrong magnetic order, or give one to a crystal that really has none."], "caution": "Some of these results are doubtful; see the notes after them.", "structure": {"cell": {"a": 12.75, "b": 3.985, "c": 11.936, "beta": 104.33}, "sites": [["Bi", "4i", 0.1202, 0, 0.4233], ["Bi", "4i", 0.3175, 0, 0.1563], ["Fe", "2a", 0, 0, 0], ["S", "2d", 0, 0.5, 0.5], ["S", "4i", 0.0306, 0, 0.8103], ["S", "4i", 0.2535, 0, 0.6395], ["S", "4i", 0.3534, 0, 0.9505]], "relaxed_in": "r²SCAN", "starting_structure": "a measured one from the Crystallography Open Database"}, "values": {"electronic_permittivity": null, "refractive_index": null, "principal_refractive_indices": null, "birefringence": null, "reflectance_below_the_gap": null, "electronic_polarisability_Å3_per_formula_unit": null, "electronic_permittivity_tensor": null, "born_charges_e": null}, "ground_state": {"method": "r²SCAN", "program": "dft", "energy_above_hull_meV_per_atom": 31, "magnetic_order": "antiferromagnetic"}, "notes_on_the_results": {"notes": ["The numbers that follow are only as calculated, and are too unsure to count as results. The response to a field didn't converge with the k-points of our usual mesh, and a run on a finer one gave no result.", "Electronic permittivity ε∞, with the ions held: 12.24 along b, and from 8.74 to 10.18 in the plane of a and c, with a mean of 10.39. Well below the gap and above the vibrations, the mean gives a refractive index of 3.223, and the birefringence is 0.542.", "Born charges in e, as means over directions, with their range over an element's sites: Bi +4.76 to +5.92, Fe +2.76, S −4.36 to −3.01.", "Where the gap without exact exchange is narrow or closed, as it is here, HSE06's electronic permittivity can be far off.", "Spin–orbit coupling closes the gap in r²SCAN, so these values, which leave it out, may be far off."]}, "run_times": {"this_property": ["HSE06 single point (24 atoms, 20 k-points, spin-polarised): 1.8 min on 16 vCPUs (AMD EPYC).", "HSE06 DFPT permittivity and Born charges with their ground state (24 atoms, 20 k-points, spin-polarised): 2.6 h on 32 vCPUs (AMD EPYC).", "PBEsol+U single point, 4 runs (24 atoms, spin-polarised): from 12 s (15 k-points, light settings) to 64 s (20 k-points) on 4 vCPUs (AMD EPYC), summing to 2.4 min.", "PBEsol+U single point (24 atoms, 80 k-points, spin-polarised): 27 s on 16 vCPUs (AMD EPYC).", "PBEsol+U search for the lowest filling of the orbitals, 2 runs (24 atoms, 10 k-points, spin-polarised, light settings): 24 s to 3.5 min each on 4 vCPUs (AMD EPYC).", "PBEsol+U single point with band energies, 3 runs (24 atoms, 80 k-points, spin-polarised): from 20 s (bands at 15 k-points) to 37 s (bands at 63 k-points) on 16 vCPUs (AMD EPYC), summing to 81 s.", "HSE06 DFPT permittivity and Born charges with their ground state, unfinished (24 atoms, 60 k-points, spin-polarised): 14 h on 32 vCPUs (AMD EPYC).", "Together these used 544 vCPU-hours."]}}